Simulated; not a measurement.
{"formula": "BiGeF5", "space_group": "P1", "property": "infrared spectrum", "method": {"name": "r²SCAN, from the harmonic vibrations at Γ and the Born charges", "program": "dft", "known_error": "In our tests of r²SCAN on 200 measured infrared and Raman lines of 41 crystals, half of the frequencies were within 1.6% and nine in ten within 7%, soft ones worst, but no intensity was compared with a measurement."}, "notes": ["By symmetry, the optical modes are 39A, seen in both Raman and infrared spectra.", "Only a few kinds of bond are examined in naming a mode's motion, so it may also stretch others.", "The lines are at their harmonic, transverse frequencies. Stability away from Γ wasn't calculated. Intensities are areas, averaged over directions and for a mole of the formula as it's written. A relative one has the largest as 100. Only the main shares of the kinetic energy are given.", "r²SCAN can greatly overstate the polar distortion of a salt of Pb or Bi, and the frequencies and the static permittivity may then be well off.", "The values leave out spin–orbit coupling.", "The remaining notes are on the crystal's structure and ground state.", "Without spin–orbit coupling, the gap in r²SCAN of a compound of Pb, Bi or Po can be far wider than the real one, as it is in PbTe and Bi₂Te₃.", "With spin–orbit coupling a gap in r²SCAN is usually too narrow, so it needn't be nearer the real one than the gap without."], "caution": "Some of these results are doubtful; see the notes after them.", "structure": {"cell": {"a": 4.938, "b": 6.8, "c": 7.163, "alpha": 97.31, "beta": 107.9, "gamma": 93.8}, "sites": [["Bi", "1a", 0, 0, 0], ["Bi", "1a", 0.4874, 0.4942, 0.0231], ["Ge", "1a", 0.1819, 0.736, 0.4634], ["Ge", "1a", 0.7424, 0.2378, 0.561], ["F", "1a", 0.0941, 0.2777, 0.7887], ["F", "1a", 0.1046, 0.9684, 0.3376], ["F", "1a", 0.0682, 0.8384, 0.6738], ["F", "1a", 0.1177, 0.6597, 0.0518], ["F", "1a", 0.3078, 0.3032, 0.1862], ["F", "1a", 0.5937, 0.4268, 0.6988], ["F", "1a", 0.6308, 0.0429, 0.6954], ["F", "1a", 0.6102, 0.8367, 0.9966], ["F", "1a", 0.7506, 0.2293, 0.0717], ["F", "1a", 0.7841, 0.6256, 0.3326]], "relaxed_in": "r²SCAN", "starting_structure": "a calculated one from the Alexandria database"}, "values": {"infrared_active_lines": 39, "strongest_line_cm-1": 343, "its_intensity_km_per_mol": 229, "total_intensity_km_per_mol": 2841, "highest_polar_longitudinal_frequency_cm-1": 576, "lines": [{"frequency_cm-1": 40, "symmetry": "A", "relative_intensity": 0, "raman_active": true, "kinetic_energy": "F 43%, Bi 30%, Ge 27%"}, {"frequency_cm-1": 57, "symmetry": "A", "relative_intensity": 5, "raman_active": true, "kinetic_energy": "F 58%, Ge 25%, Bi 17%"}, {"frequency_cm-1": 62, "symmetry": "A", "relative_intensity": 3, "raman_active": true, "kinetic_energy": "F 57%, Ge 25%, Bi 18%"}, {"frequency_cm-1": 72, "symmetry": "A", "relative_intensity": 3, "raman_active": true, "kinetic_energy": "F 63%, Bi 25%"}, {"frequency_cm-1": 79, "symmetry": "A", "relative_intensity": 10, "raman_active": true, "kinetic_energy": "F 46%, Ge 29%, Bi 25%"}, {"frequency_cm-1": 86, "symmetry": "A", "relative_intensity": 10, "raman_active": true, "kinetic_energy": "Bi 41%, F 35%, Ge 23%"}, {"frequency_cm-1": 93, "symmetry": "A", "relative_intensity": 39, "raman_active": true, "kinetic_energy": "F 79%, Bi 15%"}, {"frequency_cm-1": 100, "symmetry": "A", "relative_intensity": 12, "raman_active": true, "kinetic_energy": "F 49%, Ge 42%", "motion": "shifts GeF₃ groups"}, {"frequency_cm-1": 105, "symmetry": "A", "relative_intensity": 6, "raman_active": true, "kinetic_energy": "Bi 48%, F 38%"}, {"frequency_cm-1": 111, "symmetry": "A", "relative_intensity": 31, "raman_active": true, "kinetic_energy": "F 55%, Ge 24%, Bi 21%"}, {"frequency_cm-1": 114, "symmetry": "A", "relative_intensity": 4, "raman_active": true, "kinetic_energy": "F 46%, Ge 44%"}, {"frequency_cm-1": 122, "symmetry": "A", "relative_intensity": 40, "raman_active": true, "kinetic_energy": "F 77%"}, {"frequency_cm-1": 130, "symmetry": "A", "relative_intensity": 6, "raman_active": true, "kinetic_energy": "F 79%"}, {"frequency_cm-1": 136, "symmetry": "A", "relative_intensity": 67, "raman_active": true, "kinetic_energy": "F 84%", "motion": "stretches Bi–F"}, {"frequency_cm-1": 149, "symmetry": "A", "relative_intensity": 25, "raman_active": true, "kinetic_energy": "F 60%, Bi 28%"}, {"frequency_cm-1": 154, "symmetry": "A", "relative_intensity": 24, "raman_active": true, "kinetic_energy": "F 84%"}, {"frequency_cm-1": 164, "symmetry": "A", "relative_intensity": 57, "raman_active": true, "kinetic_energy": "F 49%, Ge 26%, Bi 25%"}, {"frequency_cm-1": 166, "symmetry": "A", "relative_intensity": 47, "raman_active": true, "kinetic_energy": "F 73%, Bi 20%"}, {"frequency_cm-1": 174, "symmetry": "A", "relative_intensity": 5, "raman_active": true, "kinetic_energy": "F 93%", "motion": "turns GeF₃ groups"}, {"frequency_cm-1": 200, "symmetry": "A", "relative_intensity": 14, "raman_active": true, "kinetic_energy": "F 77%, Bi 18%"}, {"frequency_cm-1": 210, "symmetry": "A", "relative_intensity": 42, "raman_active": true, "kinetic_energy": "F 91%"}, {"frequency_cm-1": 221, "symmetry": "A", "relative_intensity": 76, "raman_active": true, "kinetic_energy": "F 82%", "motion": "stretches Bi–F"}, {"frequency_cm-1": 228, "symmetry": "A", "relative_intensity": 14, "raman_active": true, "kinetic_energy": "F 92%", "motion": "bends GeF₃ groups"}, {"frequency_cm-1": 232, "symmetry": "A", "relative_intensity": 0, "raman_active": true, "kinetic_energy": "F 94%", "motion": "bends GeF₃ groups"}, {"frequency_cm-1": 242, "symmetry": "A", "relative_intensity": 15, "raman_active": true, "kinetic_energy": "F 96%", "motion": "bends GeF₃ groups"}, {"frequency_cm-1": 260, "symmetry": "A", "relative_intensity": 63, "raman_active": true, "kinetic_energy": "F 85%"}, {"frequency_cm-1": 273, "symmetry": "A", "relative_intensity": 21, "raman_active": true, "kinetic_energy": "F 96%"}, {"frequency_cm-1": 287, "symmetry": "A", "relative_intensity": 12, "raman_active": true, "kinetic_energy": "F 75%, Ge 22%", "motion": "bends GeF₃ groups"}, {"frequency_cm-1": 296, "symmetry": "A", "relative_intensity": 64, "raman_active": true, "kinetic_energy": "F 89%", "motion": "stretches Bi–F"}, {"frequency_cm-1": 308, "symmetry": "A", "relative_intensity": 15, "raman_active": true, "kinetic_energy": "F 90%", "motion": "bends GeF₃ groups"}, {"frequency_cm-1": 322, "symmetry": "A", "relative_intensity": 87, "raman_active": true, "kinetic_energy": "F 91%", "motion": "stretches Ge–F antisymmetrically"}, {"frequency_cm-1": 343, "symmetry": "A", "relative_intensity": 100, "raman_active": true, "kinetic_energy": "F 96%", "motion": "stretches Bi–F"}, {"frequency_cm-1": 363, "symmetry": "A", "relative_intensity": 38, "raman_active": true, "kinetic_energy": "F 85%", "motion": "stretches Ge–F antisymmetrically"}, {"frequency_cm-1": 383, "symmetry": "A", "relative_intensity": 51, "raman_active": true, "kinetic_energy": "F 94%", "motion": "stretches Bi–F"}, {"frequency_cm-1": 392, "symmetry": "A", "relative_intensity": 68, "raman_active": true, "kinetic_energy": "F 82%, Ge 16%", "motion": "stretches Ge–F antisymmetrically"}, {"frequency_cm-1": 424, "symmetry": "A", "relative_intensity": 19, "raman_active": true, "kinetic_energy": "F 82%, Ge 17%", "motion": "stretches Ge–F antisymmetrically"}, {"frequency_cm-1": 483, "symmetry": "A", "relative_intensity": 52, "raman_active": true, "kinetic_energy": "F 90%", "motion": "stretches Bi–F"}, {"frequency_cm-1": 518, "symmetry": "A", "relative_intensity": 93, "raman_active": true, "kinetic_energy": "F 83%, Ge 17%", "motion": "stretches Ge–F symmetrically"}, {"frequency_cm-1": 531, "symmetry": "A", "relative_intensity": 1, "raman_active": true, "kinetic_energy": "F 87%", "motion": "stretches Ge–F"}]}, "ground_state": {"method": "r²SCAN", "program": "dft", "energy_above_hull_meV_per_atom": 47, "magnetic_order": "none"}, "notes_on_the_results": {"notes": ["The second strongest line, at 518 cm⁻¹, is 93% as strong as the strongest, so a small error could make them change places.", "The Born charges, as means over directions and each element's atoms, are 4.57 for Bi, 2.50 for Ge and −1.41 for F. A line's dipole needn't follow from the mean Born charges, since their principal values run from 1.96 to 2.94 for Ge and from −3.29 to −0.40 for F.", "The remaining notes are on the crystal's structure and ground state.", "The crystal's relaxation moved far from the starting structure."]}, "run_times": {"this_property": ["r²SCAN DFPT Γ-point phonons, permittivity and Born charges with their ground state (14 atoms, 45 k-points, further k-points of its own for the field's response): 42 s on 16 vCPUs (AMD EPYC)."]}}